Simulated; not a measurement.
{"formula": "Y2ScMg", "space_group": "Imm2", "property": "electric field gradients and quadrupole couplings", "method": {"name": "r²SCAN", "program": "dft", "known_error": "In our tests on 74 crystals, 83 quadrupole couplings of various elements lay typically 10% from the measured ones, and within 25% four times in five, though small ones can be far off."}, "notes": ["The gradients are for atoms at rest. Vzz is the tensor's principal value of largest size. A coupling is the size of eQVzz/h, for the isotope's tabulated quadrupole moment Q (Stone, IAEA, INDC(NDS)-0833, 2021). A site's number counts its element's sites in the structure's order."], "caution": "Some of these results are doubtful; see the notes after them.", "structure": {"cell": {"a": 3.764, "b": 5.358, "c": 11.247}, "sites": [["Y", "2a", 0, 0, 0], ["Y", "2b", 0, 0.5, 0.2211], ["Sc", "2a", 0, 0, 0.4537], ["Mg", "2b", 0, 0.5, 0.7375]], "relaxed_in": "r²SCAN", "starting_structure": "a calculated one from the Alexandria database"}, "values": {"sites": {"Y1": {"Vzz_1e21_V_per_m2": 5.44, "asymmetry": 0.02}, "Y2": {"Vzz_1e21_V_per_m2": -4.42, "asymmetry": 0.27}, "Sc": {"Vzz_1e21_V_per_m2": 3.05, "asymmetry": 0.07, "Vzz_axis": "along b", "isotope": "45Sc", "quadrupole_coupling_size_MHz": 16.2, "highest_NQR_line_MHz": 3.47}, "Mg": {"Vzz_1e21_V_per_m2": -0.11, "asymmetry": 0.48, "isotope": "25Mg", "quadrupole_coupling_size_MHz": 0.508, "highest_NQR_line_MHz": 0.146}}}, "ground_state": {"method": "r²SCAN", "program": "dft", "energy_above_hull_meV_per_atom": 52, "magnetic_order": "none"}, "notes_on_the_results": {"notes": ["At Y1, Y2 and Mg, a coarser mesh of k-points may change the gradient by up to a quarter, or by 0.04 × 10²¹ V/m² where it is small."]}, "run_times": {"this_property": ["r²SCAN single point with electric field gradients, 2 runs (4 atoms): 23 s (3,645 k-points) and 51 s (9,000 k-points) on 16 vCPUs (Intel Xeon)."]}}